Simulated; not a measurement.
{"formula": "BaCoN3", "space_group": "C2/m", "property": "electric field gradients and quadrupole couplings", "method": {"name": "r²SCAN", "program": "dft", "known_error": "In our tests on 74 crystals, none a known magnet or with a U, 83 quadrupole couplings lay typically 10% from the measured ones, but small ones can be far off, and in four salts with nearly degenerate d orbitals Fe's Mössbauer splittings were mostly 1.6 to 3 times too large."}, "notes": ["The gradients are for atoms at rest. Vzz is the tensor's principal value of largest size. A coupling is the size of eQVzz/h, for the isotope's tabulated quadrupole moment Q (Stone, IAEA, INDC(NDS)-0833, 2021). A site's number counts its element's sites in the structure's order.", "The gradients are those of the magnetic state, whose order, uneven filling of the orbitals or slight distortion can give a site a gradient or an asymmetry that the structure's symmetry forbids. Where it makes a site's atoms differ, the largest is given. An NQR line leaves out the hyperfine field of that order, which would split it.", "The remaining notes are on the crystal's structure and ground state.", "r²SCAN can choose the wrong magnetic order, or give one to a crystal that really has none."], "caution": "Some of these results are doubtful; see the notes after them.", "structure": {"cell": {"a": 11.486, "b": 4.349, "c": 7.682, "beta": 100.87}, "sites": [["Ba", "4i", 0.1762, 0, 0.2788], ["Co", "4i", 0.4651, 0, 0.3585], ["N", "4i", 0.3541, 0, 0.993], ["N", "4i", 0.3803, 0, 0.533], ["N", "4i", 0.4032, 0, 0.1402]], "relaxed_in": "r²SCAN", "starting_structure": "a calculated one from the Open Quantum Materials Database"}, "values": {"sites": {"Ba": {"Vzz_1e21_V_per_m2": 4.19, "asymmetry": 0.93, "isotope": "137Ba", "quadrupole_coupling_size_MHz": 23.9, "highest_NQR_line_MHz": 13.6}, "Co": {"Vzz_1e21_V_per_m2": -8.95, "asymmetry": 0.44, "Vzz_axis": "towards a neighbouring N", "isotope": "59Co", "quadrupole_coupling_size_MHz": 90.9, "highest_NQR_line_MHz": 19.1}, "N1": {"Vzz_1e21_V_per_m2": 3.24, "asymmetry": 0.42, "isotope": "14N", "quadrupole_coupling_size_MHz": 1.6, "highest_NQR_line_MHz": 1.37}, "N2": {"Vzz_1e21_V_per_m2": -3.49, "asymmetry": 0.33, "isotope": "14N", "quadrupole_coupling_size_MHz": 1.73, "highest_NQR_line_MHz": 1.44}, "N3": {"Vzz_1e21_V_per_m2": -4.7, "asymmetry": 0.66, "isotope": "14N", "quadrupole_coupling_size_MHz": 2.32, "highest_NQR_line_MHz": 2.12}}}, "ground_state": {"method": "r²SCAN", "program": "dft", "energy_above_hull_meV_per_atom": 0, "magnetic_order": "antiferromagnetic"}, "notes_on_the_results": {"notes": ["By Löwdin's projections, Co's d orbitals hold 7.60 electrons, and dxy + dx²−y² − (dxz + dyz)/2 − dz² is +0.08, with z along the axis of Vzz. These counts move charge from anions to cations, so they compare only between sites with like neighbours, and to about 0.03 electron. A positive imbalance makes Vzz more positive, but uneven p orbitals, which aren't counted, often outweigh it.", "Where the asymmetry is near 1, Vzz's sign and axis say little.", "The remaining notes are on the crystal's structure and ground state.", "Without a U, the gap in r²SCAN of a compound with moments on an open d shell can be several times too narrow."]}, "run_times": {"this_property": ["r²SCAN single point with electric field gradients (20 atoms, 120 k-points, spin-polarised): 50 s on 16 vCPUs (AMD EPYC).", "r²SCAN single point (20 atoms, 120 k-points, spin-polarised): 46 s on 16 vCPUs (AMD EPYC).", "Together these used 26 vCPU-minutes."]}}